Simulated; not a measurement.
{"title": "Ge in place of Si, by its depth in Cl-covered Si(110)", "sort": "surface segregation", "process": "epitaxy on Si from the vapour, or its doping, pretreatment or contamination", "equation": "Ge (deep) + Si (shallow) → Ge (shallow) + Si (deep)", "surface": "Cl-covered Si(110): unreconstructed. Each dangling bond bears Cl. That layer is crowded, so taking an atom from it also relieves strain.", "series": [{"series": "surface segregation, as the face changes (dopant: Ge; crystal: Si; cover: Cl)", "what_changes": "the face", "here": "(110)"}, {"series": "surface segregation, as the cover changes (dopant: Ge; crystal: Si; face: (110))", "what_changes": "the cover", "here": "Cl"}, {"series": "surface segregation, as the dopant changes (crystal: Si; face: (110); cover: Cl)", "what_changes": "the dopant", "here": "Ge"}], "method": {"slab": "The slab has 9 atomic layers, and was built at the bulk's r²SCAN+rVV10 lattice constants. Its lowest layer is held, as is the underside's ending of H. The top's reconstruction and cover were chosen, and weren't tested against others. The dopant was relaxed from the lattice's sites. No other form, such as an interstitial, was searched for. For this record DFT relaxed all but the 24 held atoms of the slab's 132 (GeSi₁₀₇H₁₂Cl₁₂), in a periodic cell of 11.53 by 10.87 Å at 90° (1.25 nm²) that is 30 Å high.", "dft": "Plane-wave PAW DFT in our DFT code, with a cutoff of 510 eV (around which the plane waves fade out), a 2×2 mesh of k-points shifted from Γ by 0.5 and 0.5 of a step, Gaussian smearing of 0.02 eV and a dipole correction. Structures were converged on r²SCAN+rVV10's own forces, to 0.03 eV/Å unless a doubt says otherwise, by our optimiser, in which a learned potential only chooses the next point. Each energy is then a single point with a search for lower electronic states, magnetic ones included. The values in HSE06-D3(BJ), rev-vdW-DF2, RPBE and ωB97M-V are such single points on r²SCAN+rVV10's structures, and not those methods' own minima or saddles. RPBE has no dispersion term, so can put a state that dispersion binds, as it does a large adsorbed molecule, far too high.", "search": "Each slab was relaxed by DFT from the built lattice, with no search for rebuilt forms, so a lower form may exist."}, "known_errors": ["This sort of step missed our check against measurements. Against 6 measured segregation enthalpies on Si(001) and Ge(001), r²SCAN+rVV10 was off by 0.29 eV on average (53% of their mean size), and too low in 4. On the same structures the error was 0.30 eV (53%) in HSE06-D3(BJ), 0.26 eV (47%) in rev-vdW-DF2, 0.28 eV (51%) in RPBE. Of 9 differences over 0.3 eV between those cases, r²SCAN+rVV10 had the right sign in 8, and was off by 0.39 eV (72%) on average. The references are all one laboratory's, from growth that may not have reached equilibrium, and no compound was checked.", "On our structures, mostly of non-metals, VASP's single points repeated 133 of r²SCAN+rVV10's barriers to 0.008 eV on average (1% of their mean size), and 159 reaction energies to 0.012 eV (1%). A finer k-mesh moved such values by under 0.01 eV on average (under 1%), and by 0.17 eV at most.", "Segregation energies can depend more on the k-mesh than that average, where the dopant gives a carrier. A dopant can also give its carrier to the surface's own states, and its energy then needn't have levelled off by the deep reference's layer.", "Energies are electronic ones, extrapolated to no smearing, with no zero-point, thermal or entropy terms and no spin–orbit coupling. They hold for this slab and coverage, and the slab's size wasn't varied for this case."], "values": [{"quantity": "segregation energy to the top atomic layer", "definition": "The neutral slab's energy with the Ge atom there, less that with it in the sixth atomic layer, so it's negative where the shallower site is favoured. There is one Ge atom to 125 Å² of the face, so neither state is the dilute bulk's. In a covered site the Ge atom starts bonded to that site's Cl.", "eV": {"r²SCAN+rVV10": 0.35, "HSE06-D3(BJ)": 0.4, "rev-vdW-DF2": 0.3, "RPBE": 0.34, "ωB97M-V": 0.37}, "agreement": "The slab's 4 methods with dispersion agree on the sign, and span 0.10 eV, or 29% of r²SCAN+rVV10's value. RPBE, without dispersion, has the same sign as r²SCAN+rVV10."}, {"quantity": "segregation energy to the second atomic layer", "definition": "As for the value before, at this site.", "eV": {"r²SCAN+rVV10": -0.02, "HSE06-D3(BJ)": 0.04, "rev-vdW-DF2": -0.03, "RPBE": 0.02, "ωB97M-V": -0.03}, "agreement": "The slab's 4 methods with dispersion lie on both sides of zero, and span 0.07 eV."}, {"quantity": "segregation energy to the third atomic layer", "definition": "As for the value before, at this site.", "eV": {"r²SCAN+rVV10": 0.01, "HSE06-D3(BJ)": 0.01, "rev-vdW-DF2": 0.01, "RPBE": 0.01, "ωB97M-V": 0.0}, "agreement": "The slab's 4 methods with dispersion span 0.01 eV."}, {"quantity": "segregation energy to the fourth atomic layer", "definition": "As for the value before, at this site.", "eV": {"r²SCAN+rVV10": 0.0, "HSE06-D3(BJ)": 0.0, "rev-vdW-DF2": 0.0, "RPBE": 0.0, "ωB97M-V": 0.0}, "agreement": "The slab's 4 methods with dispersion span 0.00 eV."}], "states": {"about": "All of these are r²SCAN+rVV10's, unless a key names another method. An atom's number is its place in the cell, and a bonded neighbour is any atom within about 1.3 times the sum of the covalent radii, which at a saddle can be a mere contact. Bader's charges are left out where their basins were doubtful, and on a slab with covalent bonds between like atoms, where their signs can mislead. Löwdin's are on another scale, and are too positive by the electrons that their orbitals miss, as their mean shows. A slab's gap and edges are those of the whole thin slab at its k-points, surface states and underside included, so they aren't the material's own. Those points omit Γ, so they can overstate even the slab's gap, and serve only to compare states. The dipole is the whole cell's, and is positive where its positive end is on top.", "each": [{"state": "Ge in the top atomic layer", "formula": "GeSi₁₀₇H₁₂Cl₁₂", "forms_relaxed_by_dft": 1, "bonded_neighbours_Å": {"Ge5": "Cl131 2.17, Si2 2.35, Si3 2.35, Si17 2.40"}, "loewdin_charges_e": {"Ge5": 0.21, "mean of all atoms": 0.04}, "gap_eV": {"r²SCAN+rVV10": 1.51, "HSE06-D3(BJ)": 1.92}, "band_edges_from_the_vacuum_eV": {"r²SCAN+rVV10": {"highest_filled": -6.32, "lowest_empty": -4.81}, "HSE06-D3(BJ)": {"highest_filled": -6.63, "lowest_empty": -4.72}}, "dipole_e_Å": -0.91, "positions_Å": "Si2 3.81 1.34 22.47; Si3 7.72 1.34 22.47; Ge5 5.77 2.64 22.56; Si17 5.77 4.12 20.66; Cl131 5.77 3.17 24.67"}, {"state": "Ge in the second atomic layer", "formula": "GeSi₁₀₇H₁₂Cl₁₂", "forms_relaxed_by_dft": 1, "bonded_neighbours_Å": {"Ge17": "Si21 2.37, Si20 2.37, Si5 2.39, Si29 2.40"}, "loewdin_charges_e": {"Ge17": -0.11, "mean of all atoms": 0.04}, "gap_eV": {"r²SCAN+rVV10": 1.51, "HSE06-D3(BJ)": 1.92}, "band_edges_from_the_vacuum_eV": {"r²SCAN+rVV10": {"highest_filled": -6.25, "lowest_empty": -4.73}, "HSE06-D3(BJ)": {"highest_filled": -6.56, "lowest_empty": -4.64}}, "dipole_e_Å": -0.86, "positions_Å": "Si5 5.77 2.63 22.61; Ge17 5.77 4.08 20.71; Si20 3.82 5.43 20.59; Si21 7.71 5.43 20.59; Si29 5.77 2.70 18.74"}, {"state": "Ge in the third atomic layer", "formula": "GeSi₁₀₇H₁₂Cl₁₂", "forms_relaxed_by_dft": 1, "bonded_neighbours_Å": {"Ge29": "Si27 2.38, Si26 2.38, Si17 2.39, Si41 2.39"}, "loewdin_charges_e": {"Ge29": -0.08, "mean of all atoms": 0.04}, "gap_eV": {"r²SCAN+rVV10": 1.5, "HSE06-D3(BJ)": 1.91}, "band_edges_from_the_vacuum_eV": {"r²SCAN+rVV10": {"highest_filled": -6.24, "lowest_empty": -4.74}, "HSE06-D3(BJ)": {"highest_filled": -6.56, "lowest_empty": -4.65}}, "dipole_e_Å": -0.86, "positions_Å": "Si17 5.77 4.11 20.68; Si26 3.82 1.34 18.74; Si27 7.71 1.34 18.74; Ge29 5.77 2.71 18.74; Si41 5.77 4.10 16.79"}, {"state": "Ge in the fourth atomic layer", "formula": "GeSi₁₀₇H₁₂Cl₁₂", "forms_relaxed_by_dft": 1, "bonded_neighbours_Å": {"Ge41": "Si44 2.39, Si45 2.39, Si53 2.39, Si29 2.39"}, "loewdin_charges_e": {"Ge41": -0.08, "mean of all atoms": 0.04}, "gap_eV": {"r²SCAN+rVV10": 1.51, "HSE06-D3(BJ)": 1.92}, "band_edges_from_the_vacuum_eV": {"r²SCAN+rVV10": {"highest_filled": -6.24, "lowest_empty": -4.73}, "HSE06-D3(BJ)": {"highest_filled": -6.56, "lowest_empty": -4.64}}, "dipole_e_Å": -0.85, "positions_Å": "Si29 5.77 2.70 18.77; Ge41 5.77 4.08 16.82; Si44 3.82 5.46 16.82; Si45 7.71 5.46 16.82; Si53 5.77 2.70 14.87"}, {"state": "Ge in the sixth atomic layer", "formula": "GeSi₁₀₇H₁₂Cl₁₂", "forms_relaxed_by_dft": 1, "bonded_neighbours_Å": {"Ge65": "Si68 2.39, Si69 2.39, Si77 2.39, Si53 2.39"}, "loewdin_charges_e": {"Ge65": -0.08, "mean of all atoms": 0.04}, "gap_eV": {"r²SCAN+rVV10": 1.51, "HSE06-D3(BJ)": 1.92}, "band_edges_from_the_vacuum_eV": {"r²SCAN+rVV10": {"highest_filled": -6.24, "lowest_empty": -4.73}, "HSE06-D3(BJ)": {"highest_filled": -6.56, "lowest_empty": -4.64}}, "dipole_e_Å": -0.85, "positions_Å": "Si53 5.77 2.70 14.93; Ge65 5.77 4.08 12.98; Si68 3.82 5.46 12.97; Si69 7.71 5.46 12.97; Si77 5.77 2.70 11.03"}]}, "run_times": ["r²SCAN+rVV10 relaxation in our DFT code, with the learned potential PET-MAD choosing the steps, 5 runs (132 atoms): 65 to 141 s each on 16 vCPUs (AMD EPYC).", "r²SCAN+rVV10 single point in our DFT code, with a search for lower electronic states, 5 runs (132 atoms): 89 to 336 s each on 16 vCPUs (AMD EPYC, Intel Xeon).", "rev-vdW-DF2 single point in our DFT code, with a search for lower electronic states, 5 runs (132 atoms): 62 to 164 s each on 16 vCPUs (AMD EPYC, Intel Xeon).", "RPBE single point in our DFT code, with a search for lower electronic states, 5 runs (132 atoms): 55 to 127 s each on 16 vCPUs (AMD EPYC, Intel Xeon).", "HSE06-D3(BJ) single point in our DFT code, with a search for lower electronic states, 5 runs (132 atoms): 486 to 1,070 s each on 16 vCPUs (AMD EPYC, Intel Xeon, Intel Xeon 6975P-C).", "ωB97M-V single point in our DFT code, with a search for lower electronic states, 5 runs (132 atoms): 1,998 to 4,653 s each on 32 vCPUs (AMD EPYC 9755, Intel Xeon).", "a run of our DFT code that needed more memory, 4 runs (132 atoms): 1,179 to 2,189 s each on 16 vCPUs (AMD EPYC, Intel Xeon)."]}